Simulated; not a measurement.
{"material": "amorphous SiO₂/largely crystalline HfO₂ with an oxide layer of 50% Ca and 50% Sr", "family": "dipole layers between amorphous silica and largely crystalline hafnia", "design": {"dopant": "Sr", "codopant": "Ca", "share": 50}, "added_cations_1e14_per_cm2": {"Ca": 3.63, "Sr": 3.63}, "method": "Learned potentials made this structure. NEP89 quenched the two films, and PET-MAD relaxed them, and then, with every mass set to 25 u, melted the middle of the stack at 5000 K, held it at 3200 K for 4.5 ps, cooled it to 1400 K in 9 ps and then to 100 K, and relaxed it. r²SCAN at 500 eV (PAW, Γ point, dipole correction) then relaxed it for up to 12 steps, towards 0.12 eV/Å. Atoms tagged 0 stayed where the potentials put them, and those tagged 2 moved as one body. The undoped stacks' and crystalline oxides' values were calculated beforehand in the DFT code, with the same PAW files. A threshold shift is the vacuum step of a blank, which is the same stack with a layer of HfO₂, less this stack's.", "check_against_measurements": "This method missed its check: for six elements, differences between mean shifts were 0.32 V off, where 0.25 was allowed and predicting no change gives 0.44. That supports a large change's direction, and not its size. The other quantities are unchecked. No measured shift was compared for Ca. Measured with Sr alone, in other stacks: the most negative of five caps of unknown dose (Kirsch et al., Applied Physics Letters, 2008), whose shifts were 0.25 to 0.6 V in size (Sivasubramani et al., VLSI Symposium 2007).", "limits": "There is no silicon channel, gate metal or fixed charge, and the layer was put at the interface by hand. The potentials have no explicit long-range electrostatics. PET-MAD's energies favour large dipoles more than r²SCAN's do, so it probably exaggerates differences between layers. The slab's free faces can set its gap. The melt's height is fixed by an assumed volume for each oxide, which the added thickness mostly repeats.", "note": "This is one small glass. Its step scatters from glass to glass by 0.6 to 1.2 V, depending on the layer, so only the mean of many is a prediction. A state's shares are as the DFT code divides it among the atoms, and another division would give other shares.", "zero_of_the_shifts": "The blank only adds HfO₂ to HfO₂, which should shift nothing, yet its vacuum step lies 0.26 ± 0.05 V from that of the stack with no layer, for an unknown cause. So the zero of these shifts is unsure by about that much, and those from the blank were mostly more negative than the measured ones.", "threshold_shift_of_all_cells_V": {"mean": -1.178, "standard_error": 0.075, "cells": 127, "mean_from_the_stack_with_no_layer": -0.917}, "r2SCAN": {"vacuum_step_hafnia_less_silica_eV": -1.38, "slab_gap_eV": 4.147, "highest_filled_state_shares": {"O": 0.94, "Si": 0.04, "Hf": 0.0, "Ca": 0.01, "Sr": 0.01}, "lowest_empty_state_shares": {"O": 0.39, "Si": 0.0, "Hf": 0.6, "Ca": 0.0, "Sr": 0.0}, "threshold_shift_V": 0.373, "largest_force_left_eV_per_angstrom": 0.118, "dopants": {"Ca": {"effective_coordination_number": 4.12, "oxygen_bond_angstrom": 2.279, "share_of_its_oxygens_on_Si": 0.47, "share_of_its_oxygens_on_Hf": 0.53}, "Sr": {"effective_coordination_number": 4.81, "oxygen_bond_angstrom": 2.483, "share_of_its_oxygens_on_Si": 0.28, "share_of_its_oxygens_on_Hf": 0.72}}, "Si_O_Si_bridges": 45, "oxygens_on_one_Si": 6, "O_O_bonds": 0}, "structure_from_the_learned_potentials": {"cell_angstrom": [10.5, 10.5, 29.0], "elements": "O Si O Si O O O O O O Si O Si O O O O Si O Si O O O Si O O Si O O O O Si Si Si O O Si O Si O O O O O O O Si Si Si O Si O Si Si O Si O O O O Si O Si Si O O O O O O Si O O Hf O O Hf Hf Hf Hf O Hf O O Hf O Hf Hf Hf Hf O Hf O O O Hf O O Hf Hf O O O O O O O O O O O Hf Hf O O O O O Hf O Hf Hf O Hf Hf O O O Hf O O O O O O O Hf O O O O O O O Ca Sr O O Ca Sr Sr Sr O O O O Ca O O Ca", "tags": "0111001110100100101001000110011000001110001100011101000001111011111110112112122221121222211112211221122221221212112122212112111222211211111212111111111111111111", "positions_angstrom": [[3.092, 1.121, 7.743], [9.422, 10.287, 13.006], [5.286, 5.805, 10.063], [5.92, 9.126, 10.947], [2.183, 6.984, 5.952], [3.866, 6.94, 7.993], [1.767, 2.365, 9.535], [0.079, 7.196, 10.663], [2.774, 0.493, 11.914], [9.058, 6.115, 8.661], [2.893, 9.715, 10.902], [5.565, 9.463, 7.585], [1.804, 0.98, 8.709], [0.428, 4.666, 9.909], [3.583, 2.873, 5.929], [0.832, 9.074, 6.591], [9.778, 2.322, 10.263], [8.568, 6.41, 7.151], [1.976, 10.151, 9.631], [7.041, 9.083, 8.147], [3.903, 4.361, 8.226], [9.287, 9.063, 11.949], [1.005, 6.893, 8.264], [4.42, 4.039, 6.712], [9.868, 6.897, 6.262], [6.03, 7.745, 11.752], [6.94, 1.261, 11.96], [9.535, 0.22, 5.583], [8.294, 2.97, 8.212], [2.298, 1.795, 14.162], [4.435, 9.496, 10.427], [8.001, 0.454, 6.115], [0.483, 0.132, 6.317], [3.167, 1.306, 6.138], [6.786, 10.088, 5.377], [8.024, 4.979, 6.528], [2.631, 6.659, 11.673], [8.416, 6.485, 11.66], [8.006, 4.982, 12.034], [7.524, 7.674, 7.393], [7.779, 2.079, 5.937], [0.487, 0.898, 7.764], [6.979, 9.019, 9.736], [8.709, 4.294, 13.308], [7.997, 10.326, 7.644], [5.934, 3.531, 6.919], [3.774, 6.914, 6.348], [8.29, 2.787, 9.832], [0.667, 3.14, 10.42], [0.423, 0.44, 12.935], [7.532, 3.424, 6.86], [2.468, 8.312, 11.608], [3.947, 5.738, 9.099], [5.308, 9.598, 5.988], [4.627, 8.132, 5.637], [0.841, 7.464, 6.74], [4.285, 0.281, 5.571], [7.227, 1.686, 10.406], [6.336, 10.237, 12.039], [9.14, 9.808, 14.522], [1.72, 1.458, 12.72], [4.343, 5.45, 5.884], [0.034, 6.193, 9.393], [5.471, 6.239, 11.628], [7.989, 4.151, 10.644], [1.624, 5.832, 12.492], [4.08, 6.349, 12.447], [2.778, 6.039, 10.161], [8.386, 1.019, 12.721], [1.712, 0.873, 5.506], [9.678, 7.457, 12.022], [6.396, 5.181, 12.452], [3.697, 3.197, 21.616], [6.343, 8.496, 17.899], [10.304, 4.929, 16.123], [8.898, 8.443, 23.57], [1.288, 8.189, 18.246], [10.194, 3.192, 23.199], [2.283, 8.444, 22.098], [4.946, 3.192, 23.2], [6.418, 10.192, 21.808], [6.371, 1.442, 17.978], [2.2, 10.205, 18.034], [8.947, 6.691, 21.613], [8.831, 10.188, 19.526], [8.897, 1.445, 23.57], [10.194, 6.692, 23.198], [10.196, 10.191, 23.199], [7.531, 1.442, 22.095], [1.361, 4.96, 17.411], [2.518, 8.375, 19.973], [3.898, 3.242, 19.482], [2.654, 6.684, 17.832], [8.946, 10.191, 21.613], [3.648, 8.445, 23.574], [6.38, 4.943, 17.868], [10.097, 7.096, 13.514], [3.648, 4.949, 23.574], [2.282, 4.945, 22.099], [3.921, 6.634, 19.471], [6.361, 8.399, 15.919], [0.839, 4.942, 23.621], [3.648, 1.446, 23.573], [8.898, 4.944, 23.571], [1.169, 6.694, 21.81], [10.13, 8.703, 19.274], [8.948, 3.193, 21.612], [6.091, 8.442, 23.618], [0.079, 3.488, 18.407], [6.42, 3.192, 21.81], [2.508, 1.5, 19.987], [4.946, 10.192, 23.2], [1.217, 1.609, 18.322], [5.239, 6.689, 17.81], [6.09, 1.442, 23.621], [7.681, 8.436, 19.938], [1.169, 3.193, 21.811], [1.169, 10.194, 21.81], [7.532, 4.942, 22.095], [7.652, 1.48, 19.895], [2.281, 1.444, 22.099], [8.993, 6.812, 19.467], [7.802, 3.236, 17.916], [7.531, 8.443, 22.095], [3.835, 10.209, 19.407], [2.617, 4.932, 19.934], [5.118, 10.279, 17.688], [3.697, 10.194, 21.615], [4.945, 6.692, 23.199], [6.418, 6.692, 21.808], [3.698, 6.695, 21.614], [8.11, 4.96, 19.914], [7.723, 10.197, 17.862], [0.84, 8.443, 23.622], [5.174, 4.93, 19.59], [6.687, 1.722, 15.948], [8.992, 3.096, 19.534], [4.978, 1.421, 19.599], [0.204, 6.339, 18.582], [0.84, 1.442, 23.623], [2.497, 4.91, 15.726], [6.09, 4.941, 23.621], [4.97, 8.494, 19.509], [0.352, 1.401, 16.577], [6.796, 3.542, 14.332], [1.162, 10.197, 15.258], [1.193, 2.845, 11.967], [10.146, 1.234, 19.511], [6.913, 10.292, 14.867], [3.797, 2.931, 15.722], [4.279, 6.614, 15.558], [9.104, 7.349, 15.644], [6.032, 2.172, 12.868], [7.808, 6.729, 17.852], [5.946, 4.873, 15.918], [0.683, 8.257, 16.417], [9.345, 2.926, 16.289], [2.551, 3.127, 17.85], [5.191, 3.165, 17.819], [0.572, 4.893, 13.978]]}, "structure_after_r2SCAN": {"cell_angstrom": [10.5, 10.5, 29.0], "elements": "O Si O Si O O O O O O Si O Si O O O O Si O Si O O O Si O O Si O O O O Si Si Si O O Si O Si O O O O O O O Si Si Si O Si O Si Si O Si O O O O Si O Si Si O O O O O O Si O O Hf O O Hf Hf Hf Hf O Hf O O Hf O Hf Hf Hf Hf O Hf O O O Hf O O Hf Hf O O O O O O O O O O O Hf Hf O O O O O Hf O Hf Hf O Hf Hf O O O Hf O O O O O O O Hf O O O O O O O Ca Sr O O Ca Sr Sr Sr O O O O Ca O O Ca", "tags": "0111001110100100101001000110011000001110001100011101000001111011111110112112122221121222211112211221122221221212112122212112111222211211111212111111111111111111", "positions_angstrom": [[3.092, 1.121, 7.743], [9.22, 10.343, 12.82], [5.287, 5.872, 10.036], [5.892, 9.14, 10.936], [2.183, 6.984, 5.952], [3.866, 6.94, 7.993], [1.777, 2.374, 9.51], [0.027, 7.184, 10.65], [2.696, 0.436, 11.92], [9.058, 6.115, 8.661], [2.838, 9.678, 10.894], [5.565, 9.463, 7.585], [1.804, 0.98, 8.709], [0.407, 4.648, 9.893], [3.583, 2.873, 5.929], [0.832, 9.074, 6.591], [9.772, 2.266, 10.146], [8.568, 6.41, 7.151], [1.954, 10.135, 9.61], [7.041, 9.083, 8.147], [3.903, 4.361, 8.226], [9.116, 9.081, 11.793], [1.005, 6.893, 8.264], [4.42, 4.039, 6.712], [9.868, 6.897, 6.262], [6.027, 7.778, 11.782], [6.901, 1.323, 11.806], [9.535, 0.22, 5.583], [8.294, 2.97, 8.212], [2.112, 1.742, 14.139], [4.387, 9.449, 10.442], [8.001, 0.454, 6.115], [0.483, 0.132, 6.317], [3.167, 1.306, 6.138], [6.786, 10.088, 5.377], [8.024, 4.979, 6.528], [2.564, 6.621, 11.647], [8.42, 6.427, 11.789], [7.936, 4.943, 12.152], [7.524, 7.674, 7.393], [7.779, 2.079, 5.937], [0.487, 0.898, 7.764], [6.951, 9.007, 9.732], [8.425, 4.345, 13.577], [7.997, 10.326, 7.644], [5.934, 3.531, 6.919], [3.774, 6.914, 6.348], [8.28, 2.779, 9.82], [0.636, 3.108, 10.379], [0.294, 0.349, 12.871], [7.532, 3.424, 6.86], [2.391, 8.268, 11.57], [3.947, 5.738, 9.099], [5.308, 9.598, 5.988], [4.627, 8.132, 5.637], [0.841, 7.464, 6.74], [4.285, 0.281, 5.571], [7.064, 1.77, 10.24], [6.299, 10.3, 11.972], [8.649, 10.01, 14.295], [1.588, 1.382, 12.684], [4.343, 5.45, 5.884], [0.03, 6.176, 9.384], [5.427, 6.298, 11.601], [8.076, 4.066, 10.803], [1.592, 5.773, 12.496], [4.031, 6.377, 12.411], [2.756, 5.984, 10.151], [8.44, 1.165, 12.306], [1.712, 0.873, 5.506], [9.618, 7.528, 11.977], [6.302, 5.187, 12.388], [2.935, 3.638, 21.422], [5.618, 8.923, 17.695], [9.807, 5.47, 16.105], [8.136, 8.885, 23.377], [0.547, 8.606, 18.152], [9.432, 3.633, 23.005], [1.521, 8.886, 21.904], [4.184, 3.634, 23.006], [5.656, 10.634, 21.615], [5.639, 1.837, 17.804], [1.448, 10.649, 17.853], [8.185, 7.133, 21.419], [8.063, 10.618, 19.336], [8.135, 1.887, 23.377], [9.432, 7.133, 23.005], [9.434, 10.633, 23.006], [6.769, 1.884, 21.901], [0.814, 5.404, 17.435], [1.798, 8.858, 19.816], [3.23, 3.674, 19.335], [1.983, 7.182, 17.696], [8.184, 10.633, 21.42], [2.886, 8.887, 23.38], [5.769, 5.374, 17.764], [10.098, 7.36, 13.484], [2.886, 5.39, 23.381], [1.52, 5.387, 21.905], [3.252, 7.079, 19.3], [5.585, 8.855, 15.716], [0.076, 5.384, 23.427], [2.886, 1.887, 23.379], [8.136, 5.386, 23.378], [0.407, 7.136, 21.616], [9.371, 9.142, 19.136], [8.186, 3.634, 21.418], [5.329, 8.883, 23.425], [-0.539, 3.954, 18.374], [5.658, 3.633, 21.616], [1.766, 1.923, 19.82], [4.184, 10.633, 23.006], [0.51, 2.075, 18.154], [4.588, 7.081, 17.64], [5.328, 1.884, 23.428], [6.915, 8.873, 19.738], [0.407, 3.634, 21.618], [0.407, 10.636, 21.617], [6.77, 5.384, 21.901], [6.907, 1.914, 19.705], [1.519, 1.885, 21.905], [8.274, 7.266, 19.275], [7.195, 3.614, 17.636], [6.769, 8.884, 21.902], [3.08, 10.632, 19.228], [1.871, 5.369, 19.681], [4.378, 10.688, 17.554], [2.935, 10.635, 21.421], [4.183, 7.133, 23.005], [5.656, 7.134, 21.614], [2.936, 7.137, 21.421], [7.325, 5.385, 19.64], [7.004, 10.626, 17.63], [0.078, 8.884, 23.429], [4.466, 5.386, 19.475], [5.722, 2.061, 15.783], [8.283, 3.513, 19.313], [4.242, 1.84, 19.423], [-0.457, 6.774, 18.556], [0.078, 1.883, 23.429], [1.982, 5.299, 15.727], [5.328, 5.383, 23.427], [4.244, 8.916, 19.319], [-0.225, 2.029, 16.329], [6.145, 3.774, 14.264], [0.586, 10.603, 15.325], [1.105, 2.764, 11.918], [9.378, 1.642, 19.23], [6.334, 10.695, 14.674], [3.214, 3.239, 15.673], [3.777, 6.976, 15.331], [8.56, 7.647, 15.4], [6.052, 2.155, 12.842], [7.168, 7.206, 17.618], [5.457, 5.276, 15.78], [-0.078, 8.662, 16.349], [8.791, 3.563, 15.98], [1.927, 3.518, 17.725], [4.578, 3.636, 17.728], [0.345, 5.288, 14.092]]}, "run_times": ["melt and quench of 2 cells with the learned potential PET-MAD, 64 runs (160 atoms): 1,929 to 5,325 s each on 4 vCPUs (AMD EPYC, Intel Xeon).", "r²SCAN relaxation, 127 runs (160 atoms): 106 to 887 s each on 16 vCPUs (AMD EPYC, Intel Xeon).", "HSE06 single point, 4 runs (160 atoms): 398 to 723 s each on 16 vCPUs (AMD EPYC, Intel Xeon)."]}